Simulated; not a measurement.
{"formula": "Cu2CdGeSe4", "space_group": "Pmn2_1", "property": "point defect", "of": {"defect": "Mg on Cu's site"}, "method": {"name": "r²SCAN supercell at one k-point, searched from several starting structures in PBEsol, corrected for its size, and set against HSE06's band edges", "program": "VASP 6.6.1, with our DFT code for the band edges and the permittivity, and pydefect 0.10.1 for the correction"}, "notes": ["The remaining notes are on the crystal's structure and ground state.", "r²SCAN puts Cu's and Ag's filled d levels too high, so such a compound's gap is typically 0.6 to 1.1 eV too narrow, and can close."], "caution": "Some of these results are doubtful; see the notes after them.", "structure": {"cell": {"a": 8.102, "b": 6.891, "c": 6.62}, "sites": [["Cu", "4b", 0.2486, 0.1723, 0], ["Cd", "2a", 0, 0.3446, 0.4961], ["Ge", "2a", 0, 0.6745, 0.995], ["Se", "2a", 0, 0.3389, 0.8984], ["Se", "2a", 0, 0.7048, 0.3575], ["Se", "4b", 0.2336, 0.8463, 0.8627]], "relaxed_in": "r²SCAN", "starting_structure": "a calculated one from the Open Quantum Materials Database"}, "values": {"host_band_gap_eV": 0.94, "stable_charges": [1, 0], "transition_levels": [{"charges": "+1/0", "above_valence_band_eV": 0.93, "below_conduction_band_eV": 0.01, "kind": "shallow donor"}], "formation_energy_with_fermi_level_at_valence_band_top_eV": {"+1": -0.06, "0": 0.87}, "formation_energy_with_fermi_level_in_mid_gap_eV": 0.41, "growth_for_these_energies": {"favours_the_defect": "most", "chemical_potentials_from_elements_at_0_K_eV": {"Mg": -2.52, "Cu": -0.2}, "in_equilibrium_with": ["the phases into which the crystal would decompose, in its place", "elemental Ge", "solid GeSe₂ from the Materials Project", "solid Cu₅Ge₂Se₇ (structure by analogy)", "solid Mg₂GeSe₄ from the Materials Project"]}}, "ground_state": {"method": "r²SCAN", "program": "our DFT code", "energy_above_hull_meV_per_atom": 6, "magnetic_order": "none"}, "notes_on_the_results": {"notes": ["Charges from +1 to −1 were calculated, in a supercell of 48 atoms whose images lie 9.6 Å apart. There, at one mean-value k-point, away from Γ, VASP relaxed ten defect structures with PBEsol, and then, with r²SCAN, the best at each charge that the defect held. A relaxation stops, often at its first step in the second functional, once it is predicted to gain under 4 meV more in the first or 8 meV in the second, and that gain is counted. One that runs out of steps may have up to 50 meV left. The size correction (after Kumagai and Oba) uses a static permittivity of 12.0 to 12.6 by axis, from our DFT code's perturbation theory with r²SCAN. That functional gives this crystal a direct gap of only 0.21 eV, so the permittivity is a rough one, from a coarse k-mesh that avoids the points of high symmetry.", "Aligned by the mean electrostatic potential, HSE06's valence-band top lies 0.55 eV below r²SCAN's, and its conduction-band bottom 0.17 eV above r²SCAN's, whose gap is 0.21 eV with the supercell's settings. Unless it is said below, a deep level stays put while those edges move, so its depth changes by that edge's shift.", "The level (+1/0) is shallow: no deeper state of its electron was found by a search that began in PBEsol, and a hydrogen-like model with a calculated band mass of 0.09 free-electron masses binds it by under 0.01 eV.", "At a charge of +1, it has 4 Se at 2.55 Å, where Cu had 4 Se at 2.40 to 2.43 Å.", "These energies put the crystal 6 meV per atom above its competing phases of other formulas, which is within the functional's error, so it is taken as level with them, which narrows the chemical potentials' range or fixes them.", "At a charge of −1 the extra electrons spread widely from each of the search's usual starting structures that settled in PBEsol, whose conduction band lies too low. So four distorted starting structures were relaxed again at a k-point where that band lies 0.34 eV higher. None gave a settled structure with those electrons localised in the gap. A DX centre isn't ruled out.", "With the Fermi level less than 0.06 eV above the valence-band top its energy is below zero, so it would form until it had pushed the Fermi level back.", "With so narrow a gap in r²SCAN the bands are far from parabolic, so the band mass is rough, and so is a shallow level's depth. Only the nearest neighbours are listed, so longer bonds may be left out.", "Another form of this crystal is 3 meV per atom lower, so this one may be unstable to a distortion that this supercell can't hold."], "on_the_method": {"known_error": "Twenty donors' levels were 0.15 eV from measured ones on average, but the seven deeper than 0.1 eV were 0.4 off and the worst 1.4; formation energies were 0.5 eV off for Schottky and Frenkel pairs, nearly all in halides, and a like calculation of neutral oxygen vacancies was 0.8 eV off."}}, "run_times": {"this_property": ["Our DFT code, r²SCAN single point (16 atoms, 36 k-points): 26 s on 4 vCPUs (AMD EPYC).", "Our DFT code, HSE06 single point, 2 runs (16 atoms, 54 k-points): 4.3 to 4.7 min each on 16 vCPUs (AMD EPYC).", "Our DFT code, HSE06 single point with band energies (16 atoms, 54 k-points, bands at 4 k-points): 7.3 min on 16 vCPUs (AMD EPYC).", "Our DFT code, r²SCAN single point with band energies (16 atoms, 54 k-points, bands at 4 k-points): 33 s on 4 vCPUs (AMD EPYC).", "Our DFT code, r²SCAN DFPT permittivity and Born charges with their ground state (16 atoms, 36 k-points): 11 min on 16 vCPUs (AMD EPYC).", "Our DFT code, r²SCAN DFPT Γ-point phonons with their ground state (16 atoms, 36 k-points): 98 min on 16 vCPUs (AMD EPYC).", "pydefect, finite-size charge corrections, 9 runs: 2 to 3 s each on 4 vCPUs, summing to 19 s.", "Its runs, timed or not, include those on the perfect crystal, and any on an element, but not those behind its hull of competing phases."]}}